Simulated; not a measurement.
{"formula": "TbSnGe", "space_group": "Cmcm", "property": "phonon-limited electrical resistivity", "method": {"name": "Harmonic phonons and their coupling to the electrons by linear response in r²SCAN, without spin–orbit coupling, and then the Boltzmann equation, whose result our own script scales to the converged plasma energy", "program": "our DFT code", "known_error": "In our tests it gave 0.35 to 1.6 times the measured resistivities of 37 compounds, and typically 0.85 times, but no crystal in those tests has 4f moments."}, "notes": ["The mesh of phonons stands for a supercell 12 Å wide. The electrons' smearing of 0.4 eV, with which the phonons were calculated, can hide a weak charge-density wave. For the sums over the Fermi surface, the phonons and their coupling were interpolated onto a much denser mesh.", "The resistivity that is given without an axis is the inverse of the conductivity's mean over directions, the mean free path is a mean too, and the plasma energy a root mean square.", "The 4f moments of Tb, which would scatter the carriers too, are left out.", "In our tests on 20 superconductors, λ in r²SCAN was typically 1.5 times the value inferred from experiment.", "The remaining notes are on the crystal's structure and ground state.", "Tb is calculated as trivalent, with its 4f electrons held in the core, so their moment and levels are left out. Its PAW file is pslibrary's, regenerated with an added f projector that was set by agreement with VASP.", "The ground state's values with spin–orbit coupling are our DFT code's without it, plus the changes that VASP finds in r²SCAN, since our DFT code can't add it with our PAW files that hold 4f electrons in the core."], "caution": "Some of these results are doubtful; see the notes after them.", "structure": {"cell": {"a": 4.249, "b": 16.724, "c": 4.033}, "sites": [["Tb", "4c", 0, 0.0959, 0.25], ["Sn", "4c", 0, 0.7441, 0.25], ["Ge", "4c", 0, 0.4503, 0.25]], "relaxed_in": "r²SCAN", "starting_structure": "a calculated one from the Materials Project"}, "values": {"resistivity_300K_microohm_cm": 19, "resistivity_by_axis_300K_microohm_cm": {"a": 18, "b": 54, "c": 12}, "resistivity_rise_300K_percent_per_K": 0.35, "resistivity_77K_microohm_cm": 3.7, "resistivity_of_8nm_wire_along_best_of_three_axes_300K_microohm_cm": 23, "current_weighted_mean_free_path_300K_nm": 8.3, "drude_lifetime_300K_fs": 9.2, "electronic_thermal_conductivity_by_wiedemann_franz_300K_W_per_m_K": 38, "plasma_energy_eV": 5.3, "plasma_energy_by_axis_eV": {"a": 5.5, "b": 3.2, "c": 6.5}, "root_mean_square_fermi_speed_1e6_m_per_s": 0.78, "states_of_both_spins_at_fermi_level_per_eV_per_atom": 0.41, "electron_phonon_coupling_lambda": 0.48, "transport_electron_phonon_coupling": 0.47, "phonon_energy_below_which_half_of_the_transport_coupling_lies_meV": 13, "phonon_energy_below_which_half_of_the_resistivity_at_77K_lies_meV": 11}, "ground_state": {"method": "r²SCAN", "program": "our DFT code", "energy_above_hull_meV_per_atom": 0, "magnetic_order_without_4f_moments": "none"}, "notes_on_the_results": {"notes": ["In μΩ cm, the resistivity is 1207 times the transport coupling, λ_tr, over the square of the plasma energy in eV, times 0.98 for how fully 300 K excites the phonons, and times 0.96 for the rest: the current favours the states that scatter least, and the bands change within kT of the Fermi level. The rise with temperature and the value at 77 K are by Ziman's formula, which at 77 K lay 10 to 80% above the full Boltzmann equation in our tests.", "The wire is a square one along c, the best of three directions at right angles, whose walls scatter every electron diffusely. Wires in other directions may differ: in our two tests on cubic metals, they gave up to 7% more in NiAl, and about twice as much in ReO₃.", "The mean free path isn't scaled to the converged plasma energy, and its convergence with the mesh for the Fermi surface wasn't checked. With an eighth of the points on the mesh for the Fermi surface, the resistivity comes out within 1%, and the wire's differs by under 1%. The full mesh's density of states is within 3% of the converged one. The phonons' own mesh wasn't refined. The phonons were calculated directly at none of the wavevectors that would double the primitive cell, so an instability there could be missed."]}, "run_times": {"this_property": ["Our DFT code, r²SCAN single point, 2 runs (6 atoms): 5 s (64 k-points) and 15 s (576 k-points) on 4 vCPUs (Intel Xeon).", "Our DFT code, r²SCAN relaxation (6 atoms, 270 k-points, 2 steps): 12 s on 4 vCPUs (Intel Xeon).", "Our DFT code, r²SCAN DFPT electron–phonon coupling with its ground state, Boltzmann resistivity and Eliashberg equations (6 atoms, 405 k-points, 15-point q-mesh, 7,680-point fine k- and q-mesh): 16 min on 60 vCPUs (Intel Xeon).", "Together these used 16 vCPU-hours."]}}